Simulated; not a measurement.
{"formula": "AgCuCdSiSe4", "space_group": "I-4", "property": "point defect", "of": {"defect": "Li on Cd's site"}, "method": {"name": "r²SCAN supercell at one k-point, searched from several starting structures in PBEsol, corrected for its size, and set against HSE06's band edges", "program": "VASP 6.6.1, with our DFT code for the band edges and the permittivity, and pydefect 0.10.1 for the correction", "known_error": "Twenty-four acceptors' levels were 0.26 eV from measured ones on average, and mostly too deep; formation energies were 0.5 eV off for Schottky and Frenkel pairs, nearly all in halides, and a like calculation of neutral oxygen vacancies was 0.8 eV off."}, "notes": ["Charges from +1 to −1 were calculated, in a supercell of 48 atoms whose images lie 10.8 Å apart. There, at one mean-value k-point, away from Γ, VASP relaxed eight defect structures with PBEsol, and then, with r²SCAN, the best at each charge that the defect held. A relaxation stops, often at its first step in the second functional, once it is predicted to gain under 4 meV more in the first or 8 meV in the second, and that gain is counted. One that runs out of steps may have up to 50 meV left. The size correction (after Kumagai and Oba) uses a static permittivity of 10.1 to 11.6 by axis.", "Only the nearest neighbours are listed, so longer bonds may be left out.", "The remaining notes are on the crystal's structure and ground state.", "r²SCAN puts Cu's and Ag's filled d levels too high, so such a compound's gap is typically 0.6 to 1.1 eV too narrow, and can close."], "values": {"host_band_gap_eV": 1.37, "stable_charges": [0, -1], "transition_levels": [{"charges": "0/-1", "above_valence_band_eV": 0.07, "below_conduction_band_eV": 1.3, "kind": "shallow acceptor"}], "formation_energy_with_fermi_level_at_valence_band_top_eV": {"0": 0.78, "-1": 0.85}, "formation_energy_with_fermi_level_in_mid_gap_eV": 0.17, "growth_for_these_energies": {"favours_the_defect": "most", "chemical_potentials_from_elements_at_0_K_eV": {"Li": -2.06, "Cd": -1.0}, "in_equilibrium_with": ["the phases into which the crystal would decompose, in its place", "elemental Ag", "solid Ag₈SiSe₆ from Alexandria", "solid Cd₄SiSe₆ from the Materials Project", "solid SiSe₂ (structure by analogy)", "solid Li₂CdSiSe₄ from Alexandria"]}}, "structure": {"cell": {"a": 5.832, "c": 11.269}, "sites": [["Ag", "2a", 0, 0, 0], ["Cu", "2b", 0, 0, 0.5], ["Cd", "2c", 0, 0.5, 0.25], ["Si", "2d", 0, 0.5, 0.75], ["Se", "8g", 0.2054, 0.2622, 0.6265]], "relaxed_in": "r²SCAN", "starting_structure": "a calculated one from the Open Quantum Materials Database"}, "ground_state": {"method": "r²SCAN", "program": "our DFT code", "energy_above_hull_meV_per_atom": 12, "magnetic_order": "none"}, "notes_on_the_results": {"notes": ["Aligned by the mean electrostatic potential, HSE06's valence-band top lies 0.55 eV below r²SCAN's, and its conduction-band bottom 0.17 eV above r²SCAN's, whose gap is 0.66 eV with the supercell's settings. Unless it is said below, a deep level stays put while those edges move, so its depth changes by that edge's shift.", "The level (0/−1) is shallow: no deeper state of its hole was found by a search that began in PBEsol, and a hydrogen-like model with a calculated band mass of 0.66 free-electron masses binds it by roughly 0.073 eV.", "At a charge of −1, it has 4 Se at 2.62 Å, where Cd had 4 Se at 2.69 Å.", "These energies put the crystal 12 meV per atom above its competing phases of other formulas, which is within the functional's error, so it is taken as level with them, which narrows the chemical potentials' range or fixes them.", "With the Fermi level less than 0.52 eV below the conduction-band bottom its energy is below zero, so it would form until it had pushed the Fermi level back."]}, "run_times": {"this_property": ["Our DFT code, r²SCAN single point (8 atoms, 4×4×4 k-mesh): 8 s on 4 vCPUs (AMD EPYC).", "Our DFT code, HSE06 single point with band energies (8 atoms, 75 k-points, bands at 1 k-point): 58 s on 16 vCPUs (AMD EPYC).", "Our DFT code, r²SCAN single point with band energies (8 atoms, 5×5×5 k-mesh, bands at 4 k-points): 15 s on 4 vCPUs (AMD EPYC).", "Our DFT code, r²SCAN DFPT Γ-point phonons, permittivity and Born charges with their ground state (8 atoms, 200 k-points, further k-points of its own for the field's response): 75 s on 16 vCPUs (AMD EPYC).", "pydefect, finite-size charge corrections, 7 runs: 2 to 3 s each on 4 vCPUs (AMD EPYC), summing to 18 s.", "Its runs, timed or not, include those on the perfect crystal, and any on an element, but not those behind its hull of competing phases."]}}